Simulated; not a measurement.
{"formula": "C12H10Co2O11S2", "space_group": "C2/c", "property": "orbital make-up of the electronic states", "method": {"name": "r²SCAN+rVV10, with Löwdin's projections of the states", "program": "our DFT code", "known_error": "In our tests on 61 crystals, our DFT code and VASP agreed within 0.05 eV on a centre and 1 point on a share nine times in ten, but another choice of orbitals often changes a share by 10 to 60% of itself, and typically moves a centre by 0.1 eV, or by 0.3 for an early metal's d and 0.7 for a metal's p."}, "notes": ["Our DFT code projects the states on free atoms' orbitals, made orthogonal by Löwdin's method, and our own script averages over energy, so counts and shares are approximate.", "A shell's centre is the mean energy of the middle 80% of its filled states, over all its element's atoms, and its marks are the means around their 10% and 90% points. Its count includes its share of the bonds, so a formally empty shell has one too.", "Energies are from the valence-band top, and states are counted down to −12 eV. A shell may have gaps between its marks, so its centre is a mean and needn't be a level. Weight in a distant band can pull a mark far out, and the centre too.", "The shares of the highest filled and the lowest empty state are means over any states that are degenerate with them. Those within 0.3 eV can differ, since a flatter band nearby can outweigh that state.", "The rest of the states lies in shells that aren't named, such as most elements' outer s, or in no orbital, as between the atoms. Most metals' empty p shells aren't projected on, so their neighbours' counts and shares take in part of that weight.", "The remaining notes are on the crystal's structure and ground state.", "Without a U, the gap in r²SCAN+rVV10 of a compound with moments on an open d shell can be several times too narrow.", "r²SCAN+rVV10 can choose the wrong magnetic order, or give one to a crystal that really has none."], "caution": "Some of these results are doubtful; see the notes after them.", "structure": {"cell": {"a": 19.679, "b": 7.397, "c": 10.599, "beta": 102.58}, "sites": [["Co", "8f", 0.0069, 0.1764, 0.0841], ["H", "8f", 0.0302, 0.3154, 0.6449], ["H", "8f", 0.0344, 0.4396, 0.917], ["H", "8f", 0.041, 0.0637, 0.759], ["H", "8f", 0.1787, 0.4516, 0.0301], ["H", "8f", 0.1838, 0.0794, 0.9328], ["C", "8f", 0.1088, 0.3466, 0.3075], ["C", "8f", 0.1198, 0.0929, 0.6229], ["C", "8f", 0.1818, 0.3995, 0.3558], ["C", "8f", 0.1915, 0.0753, 0.6091], ["C", "8f", 0.2102, 0.4943, 0.467], ["C", "8f", 0.2171, 0.0101, 0.0131], ["O", "4e", 0, 0.0186, 0.25], ["O", "8f", 0.0136, 0.3194, 0.919], ["O", "8f", 0.0684, 0.3563, 0.3863], ["O", "8f", 0.0718, 0.023, 0.5329], ["O", "8f", 0.0919, 0.2918, 0.1924], ["O", "8f", 0.1077, 0.1723, 0.7205], ["S", "8f", 0.2438, 0.3288, 0.2759]], "relaxed_in": "r²SCAN+rVV10", "starting_structure": "a measured one from the Crystallography Open Database"}, "values": {"filled_shells": {"Co 3d": {"electrons_per_atom": 7.2, "centre_eV": -1.91, "lower_mark_eV": -5.1, "upper_mark_eV": -0.1}, "H 1s": {"electrons_per_atom": 0.5, "centre_eV": -7.74, "lower_mark_eV": -10.0, "upper_mark_eV": -4.7}, "C 2p": {"electrons_per_atom": 2.3, "centre_eV": -5.62, "lower_mark_eV": -9.3, "upper_mark_eV": -1.6}, "O 2p": {"electrons_per_atom": 4.8, "centre_eV": -5.01, "lower_mark_eV": -8.9, "upper_mark_eV": -2.1}, "S 3p": {"electrons_per_atom": 3.7, "centre_eV": -4.09, "lower_mark_eV": -8.0, "upper_mark_eV": -1.5}}, "shares_within_0.3_eV_of_the_valence_band_top_percent": {"Co 3d": 90, "O 2p": 8, "C 2p": 1, "the rest": 1}, "shares_within_0.3_eV_of_the_conduction_band_bottom_percent": {"Co 3d": 69, "C 2p": 17, "O 2p": 8, "S 3p": 4, "the rest": 2}, "shares_of_the_highest_filled_state_percent": {"Co 3d": 90, "O 2p": 9, "the rest": 1}, "shares_of_the_lowest_empty_state_percent": {"Co 3d": 60, "C 2p": 24, "O 2p": 8, "S 3p": 4, "H 1s": 1, "the rest": 3}, "other_spins_edge_below_the_valence_band_top_eV": 0.6, "other_spins_edge_above_the_conduction_band_bottom_eV": 0.24, "top_and_bottom_have_opposite_spins": false}, "ground_state": {"method": "r²SCAN+rVV10", "program": "our DFT code", "energy_above_hull_meV_per_atom": 159, "magnetic_order": "ferromagnetic", "kind_of_order_is_decided_in_this_method": false}, "notes_on_the_results": {"notes": ["What a shell has below the lowest energy that is counted, as in the 2s bands of N, O and F, is left out, so its count can be short. That limit may run through a band here, so the marks and centres of H 1s may depend on it.", "The remaining notes are on the crystal's structure and ground state.", "The magnetic order is undecided, since the lowest states are too close to rank with confidence."]}, "run_times": {"this_property": ["Our DFT code, r²SCAN+rVV10 single point with density of states (74 atoms, 48 k-points, 384-point k-mesh for the density of states, spin-polarised): 9.4 min on 16 vCPUs (AMD EPYC)."]}}